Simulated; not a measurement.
{"formula": "Ba5Cr3O12F", "space_group": "P6_3", "property": "piezoelectric response", "method": {"name": "r²SCAN+U (U = 1 eV on Cr), from the Berry phases and stresses of strained cells, the Born charges and the vibrations at Γ, at 0 K, with those charges from Berry phases, and with the electronic permittivity in HSE06, in its magnetic order", "program": "dft", "known_error": "In our tests of r²SCAN on three crystals like wurtzite, d₃₃ was 2 to 20% from the measured one, and a soft crystal's coefficients, or those whose electrons' and atoms' parts largely cancel, can be much further off; none of those tests was on a magnet."}, "notes": ["The coefficients are the independent ones of one domain, in Voigt's notation, with x along a and y in the plane of a and b. e is for a held strain, and d for a free crystal. Both change sign in the inverted crystal.", "The remaining notes are on the crystal's structure and ground state.", "r²SCAN+U can choose the wrong magnetic order, or give one to a crystal that really has none.", "With a U, an order of the d orbitals can distort a crystal far more than it really does."], "caution": "Some of these results are doubtful; see the notes after them.", "structure": {"cell": {"a": 10.4, "c": 7.867}, "sites": [["Ba", "2b", "1/3", "2/3", 0], ["Ba", "2b", "1/3", "2/3", 0.5002], ["Ba", "6c", 0.0153, 0.2554, 0.253], ["Cr", "6c", 0.0334, 0.4018, 0.7539], ["O", "6c", 0.085, 0.34, 0.5815], ["O", "6c", 0.0969, 0.3564, 0.929], ["O", "6c", 0.1259, 0.5907, 0.7496], ["O", "6c", 0.1547, 0.6758, 0.2527], ["F", "2a", 0, 0, 0.2779]], "relaxed_in": "r²SCAN+U (U = 1 eV on Cr)", "starting_structure": "a calculated one from the Materials Project"}, "values": {"largest_longitudinal_e_C_per_m2": null, "largest_longitudinal_d_pC_per_N": null, "largest_shear_d_pC_per_N": null, "size_of_hydrostatic_d_pC_per_N": null, "largest_longitudinal_g_mV_m_per_N": null, "largest_thickness_coupling_k2_percent": null, "largest_shear_thickness_coupling_k2_percent": null, "largest_clamped_film_e31f_C_per_m2": null, "largest_harvesting_figure_GPa": null, "e_C_per_m2": null, "d_pC_per_N": null}, "ground_state": {"method": "r²SCAN+U", "program": "dft", "energy_above_hull_meV_per_atom": 0, "magnetic_order": "ferromagnetic", "kind_of_order_is_decided_in_this_method": false}, "notes_on_the_results": {"notes": ["Perturbation theory here doesn't take r²SCAN with spin, so the electronic permittivity, on which k² and g rest in part, is HSE06's. In our tests HSE06's electronic permittivity was 5% below the measured one in MnO, and 7 to 25% below PBEsol+U's in four oxides. A soft polar vibration may need a finer k-mesh than this calculation has, so the values are less certain than usual.", "The numbers that follow are only as calculated, and are too unsure to count as results. A small error in the forces would change the coefficients e by more than a quarter, mostly through the vibration at 56 cm⁻¹. That vibration's kinetic energy is 77% F and 13% O. A soft polar vibration may need a finer k-mesh than is used for a cell of this size, so the error allowed for is 3 times the usual one.", "Piezoelectric stress coefficients, with x along a and y in the plane of a and b: e₁₄ = −0.02, e₁₅ = −0.05, e₃₁ = 0.16 and e₃₃ = 0.18 C/m². Strain coefficients, for a free crystal, as calculated but too unsure to count: d₁₄ = −0.9, d₁₅ = −2.0, d₃₁ = 0.8 and d₃₃ = 0.9 pC/N.", "Elastic constants, with the atoms free and no field: C₁₁ = 98.1, C₁₂ = 48.0, C₁₃ = 44.0, C₃₃ = 113 and C₄₄ = 25.6 GPa.", "The longitudinal e is largest in size along c, at +0.18 C/m². Of that, −0.04 comes from the electrons with the atoms held, and +0.22 from the atoms' shifts, to which the vibration at 56 cm⁻¹ (77% F and 13% O, by kinetic energy) gives +0.20.", "A plate's most nearly longitudinal thickness vibration has a coupling k² of up to 0.3%, with the plate's normal along c. Along it, the stiffness against stretching is 113 GPa. A shear thickness vibration's k² is up to 0.1%, with the normal along any direction normal to c. Its motion is along (x, y, z) = (0.00, 0.00, 1.00) if the normal lies along x, with an e of 0.05 C/m² in size and a stiffness at zero field of 25.6 GPa.", "In a film that its substrate holds in the plane, the transverse coefficient e₃₁,f, which is the charge on its faces for a stretch in the plane, is up to 0.12 C/m² in size, with the film's normal along any direction 49° from c. With that normal, e₃₁,f is +0.12 C/m² for a stretch along (x, y, z) = (−0.64, −0.28, 0.72) if the normal lies between x and z, against +0.07 for one across that. Of the +0.12, −0.01 comes from the electrons with the atoms held, and +0.13 from the atoms' shifts, to which the vibration at 116 cm⁻¹ (57% O and 34% Ba, by kinetic energy) gives +0.14. The harvesting figure e₃₁,f²/ε is up to 0.13 GPa, with the normal along any direction 46° from c.", "The strain coefficients d are too unsure to count one by one, since together they would change by more than a quarter with C₁₁, C₂₂, … C₆₆ each 1 GPa stiffer and the vibrations stiffer by their likely error. Most of that change comes from the vibrations, the lowest of which is at 43 cm⁻¹. The largest longitudinal d is less sensitive, and is 0.9 pC/N in size, with the field along c. A plate's largest voltage coefficient g is less sensitive, and is 9.7 mV m/N in size, with the field along c. The largest shear coefficient is less sensitive, and is 2.0 pC/N in size, with the field along any direction normal to c. The hydrostatic coefficient is too unsure to count as a result, since a small error in the forces would change it by more than a quarter. For a field along the polar axis, in whichever sense gives the larger result, the least of the three principal strain coefficients is 0.8 pC/N. That is no further from zero than its error of 0.8 pC/N, so its sign isn't settled.", "Those oversensitive figures came out as follows: the hydrostatic coefficient 2.6 pC/N.", "A comparison in PBEsol, with a U of 2.8 eV on Cr, on the crystal relaxed again, gave no result. A small error in the forces would change the coefficients e by more than a quarter, mostly through the vibration at 47 cm⁻¹. That vibration's kinetic energy is 52% F, 34% O and 13% Ba. That relaxation, and any run in PBEsol with phonons or Berry phases, count in this record's times, but not in its values.", "The remaining notes are on the crystal's structure and ground state.", "The crystal's relaxation began in space group P6_3/m with 42 atoms in the primitive cell, and didn't keep that symmetry.", "The magnetic order is undecided, since the lowest states are too close to rank with confidence.", "In our tests on oxides of tetravalent or pentavalent Cr, so narrow a gap in r²SCAN with a U was typically a quarter of HSE06's. So it may be several times too narrow, though the only one that we could set against measurement was too wide."]}, "run_times": {"this_property": ["r²SCAN+U finite-difference Γ-point phonons with their ground state (42 atoms, 80 k-points, spin-polarised): 87 min on 16 vCPUs (Intel Xeon).", "r²SCAN+U single point with Berry-phase polarisation, 48 runs (42 atoms, spin-polarised): from 50 s (80 k-points) to 14 min (150 k-points) on 16 vCPUs, summing to 3.6 h.", "HSE06 single point (42 atoms, 3×3×3 k-mesh, spin-polarised): 52 min on 16 vCPUs (Intel Xeon).", "HSE06 DFPT permittivity and Born charges with their ground state (42 atoms, 3×3×3 k-mesh, further k-points of its own for the field's response, spin-polarised): 18 min on 32 vCPUs (AMD EPYC).", "PBEsol+U single point, 3 runs (42 atoms, spin-polarised): from 35 s (3×3×3 k-mesh) to 4.4 min (96 k-points) on 4 vCPUs, summing to 5.7 min.", "PBEsol+U search for the lowest filling of the orbitals (42 atoms, 2×2×2 k-mesh, spin-polarised, light settings): 5.2 min on 16 vCPUs (AMD EPYC).", "PBEsol+U relaxation, 2 runs (42 atoms, spin-polarised): 2.2 min (80 k-points, 2 steps) and 7.5 min (36 k-points, 7 steps) on 4 vCPUs (Intel Xeon).", "PBEsol+U relaxation (42 atoms, 36 k-points, spin-polarised, 7 steps): 2.1 min on 16 vCPUs (Intel Xeon).", "PBEsol+U single point with band energies (42 atoms, 80 k-points, bands at 51 k-points, spin-polarised): 6 s on one H100 GPU.", "PBEsol+U single point with band energies (42 atoms, 80 k-points, bands at 41 k-points, spin-polarised): 3.8 min on 4 vCPUs (Intel Xeon Platinum 8488C).", "PBEsol+U DFPT Γ-point phonons, permittivity and Born charges with their ground state (42 atoms, 80 k-points, further k-points of its own for the field's response, spin-polarised): 36 min on 16 vCPUs (Intel Xeon).", "PBEsol+U single point with Berry-phase polarisation, 5 runs (42 atoms, 150 k-points, spin-polarised): 99 s to 14 min each on 16 vCPUs (Intel Xeon), summing to 27 min.", "Together these used 124 vCPU-hours and 6 s of an H100."]}}